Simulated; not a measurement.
{"formula": "Sr5Ga2As6", "space_group": "Pbam", "property": "spin–orbit splittings at the band edges", "method": {"name": "r²SCAN with spin–orbit coupling", "program": "dft", "known_error": "In our tests on 11 semiconductors with no atom heavier than tellurium, r²SCAN's split-off energies were typically 5% under the measured ones (in Carrier and Wei, arXiv:cond-mat/0403409), while its gaps are usually too narrow, and its spin splittings have had only one test against measurement (Sakano et al., arXiv:1205.3005)."}, "notes": ["The bands, and so the gap, were made self-consistent with spin–orbit coupling, with no atom moved.", "The crystal has an inversion, which with time reversal keeps every level twofold, so no band's spins are split.", "Coordinates of k are in the reciprocal axes of the conventional cell."], "caution": "The crystal's structure or ground state is in some doubt; see the notes after the results.", "values": {"r²SCAN_gap_without_the_coupling_eV": 0.23, "r²SCAN_gap_with_the_coupling_eV": 0.23, "valence_top_at": "near k = (0.03, 0.45, 0)", "conduction_bottom_at": "near k = (0, 0.37, 0)", "valence_spin_splitting_meV": 0, "valence_spin_splitting_coefficient_α_eV_Å": 0, "conduction_spin_splitting_meV": 0, "conduction_spin_splitting_coefficient_α_eV_Å": 0}, "structure": {"cell": {"a": 11.981, "b": 13.714, "c": 4.259}, "sites": [["Sr", "2a", 0, 0, 0], ["Sr", "4g", 0.0861, 0.2545, 0], ["Sr", "4g", 0.1734, 0.5158, 0], ["Ga", "4h", 0.177, 0.7106, 0.5], ["As", "4g", 0.1622, 0.8121, 0], ["As", "4h", 0.0113, 0.4094, 0.5], ["As", "4h", 0.1587, 0.1, 0.5]], "relaxed_in": "r²SCAN+rVV10", "starting_structure": "a calculated one from the Alexandria database"}, "ground_state": {"method": "r²SCAN+rVV10", "program": "dft", "energy_above_hull_meV_per_atom": 4, "magnetic_order": "none"}, "notes_on_the_results": {"notes": ["Without the coupling, neither edge is a threefold level that lies clear of the other bands, so no split-off energy is given.", "The remaining notes are on the crystal's structure and ground state.", "In r²SCAN+rVV10, a gap as narrow as this crystal's is often half the real one, or less."]}, "run_times": {"this_property": ["r²SCAN single point (26 atoms, 12 k-points): 40 s on 4 vCPUs (Intel Xeon).", "r²SCAN single point (26 atoms, 56 k-points): 21 s on 16 vCPUs (Intel Xeon).", "r²SCAN single point with band energies, 3 runs (26 atoms, 40 k-points): from 27 s (bands at 13 k-points) to 57 s (bands at 70 k-points) on 16 vCPUs (Intel Xeon), summing to 1.9 min.", "r²SCAN+SOC single point with band energies (26 atoms, 24 k-points, with a search for the band edges over many further k-points): 89 s on 16 vCPUs (Intel Xeon).", "Together these used 62 vCPU-minutes."]}}